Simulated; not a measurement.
{"formula": "CaAu4Zn", "space_group": "Cmcm", "property": "band gap", "method": {"name": "HSE06, without phonons or spin–orbit coupling", "program": "dft", "known_error": "In our tests HSE06 closed several narrow gaps, of up to 0.3 eV, and an optical one of 0.75 eV. A zero can also be false where the real crystal has a lower symmetry."}, "values": {"band_gap_eV": 0.0, "band_gap_with_spin_orbit_eV": null}, "structure": {"cell": {"a": 4.179, "b": 16.586, "c": 6.694}, "sites": [["Ca", "4c", 0, 0.3888, 0.25], ["Au", "4a", 0, 0, 0], ["Au", "4c", 0, 0.57, 0.25], ["Au", "8f", 0, 0.1705, 0.0419], ["Zn", "4c", 0, 0.7321, 0.25]], "relaxed_in": "r²SCAN", "starting_structure": "a calculated one from the Alexandria database"}, "ground_state": {"method": "r²SCAN", "program": "dft", "energy_above_hull_meV_per_atom": 73, "band_gap_eV": 0.0, "band_gap_with_spin_orbit_eV": 0.0, "magnetic_order": "none"}, "notes_on_the_results": {"notes": ["HSE06 with spin–orbit coupling wasn't run, since so plain a metal would have no gap with it either."]}, "run_times": {"this_property": ["HSE06 single point with band energies (12 atoms, 80 k-points, bands at 7 k-points): 95 s on 16 vCPUs (Intel Xeon)."]}}